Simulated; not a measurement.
{"formula": "RhZn2Ge2", "space_group": "C2/m", "property": "relaxed structure and formation energy", "method": {"name": "r²SCAN", "program": "dft", "known_error": "On alloys and other crystals with few anions or none in our tests, it missed measured formation enthalpies by 0.05 eV per atom and volumes by 1.5% on average. Its competing phases and elements may have used any of our builds. Put on one zero, their energies agreed within 0.13 meV per atom in nine of ten, but about one magnetic run in fifty ended in another state."}, "notes": ["The hull is built from a list of measured and predicted phases of these elements, in the same method. Most of those were relaxed by a learned potential and then loosely by DFT, which in a few left the potential's cell as it was.", "In our tests the cohesive energies of 22 transition metals missed by 0.4 eV per atom on average, and a compound carries its elements' errors in proportion.", "The states at the Fermi level are averaged over about 0.1 eV.", "A label such as Zn1 counts that element's sites, in the structure's order.", "The formation energy is relative to fcc Rh, hcp Zn and diamond Ge.", "Our list of phases has no other structure of this formula, so none was compared."], "structure": {"cell": {"a": 9.35, "b": 3.335, "c": 11.352, "beta": 116.23}, "sites": [["Rh", "4i", 0.1222, 0, 0.3136], ["Zn", "4i", 0.1654, 0, 0.7066], ["Zn", "4i", 0.4298, 0, 0.1336], ["Ge", "4i", 0.141, 0, 0.0948], ["Ge", "4i", 0.3828, 0, 0.5275]], "relaxed_in": "r²SCAN", "before_relaxation": {"source": "a calculated one from the Alexandria database", "space_group": "C2/m", "cell": {"a": 9.696, "b": 3.146, "c": 11.439, "beta": 113.14}, "sites": [["Rh", "4i", 0.1393, 0, 0.3128], ["Zn", "4i", 0.1437, 0, 0.7052], ["Zn", "4i", 0.4476, 0, 0.132], ["Ge", "4i", 0.1604, 0, 0.0899], ["Ge", "4i", 0.3811, 0, 0.5241]]}}, "values": {"formation_energy_eV_per_atom": -0.122, "energy_above_hull_meV_per_atom": 158, "cohesive_energy_eV_per_atom": 3.35, "band_gap_eV": 0.0, "states_at_fermi_level_per_eV_per_atom": 0.28, "unenhanced_sommerfeld_coefficient_mJ_per_K2_per_mol_of_atoms": 0.67, "density_g_per_cm3": 7.93, "volume_Å3_per_atom": 15.88, "magnetic_order": "none", "dimensions_of_bonding": 3, "is_polar": false, "nearest_neighbours_Å": {"Rh–Ge": 2.47, "Zn–Ge": 2.54, "Rh–Zn": 2.59}, "neighbours": {"Rh": "4 Ge (2 at 2.47 and 2 at 2.57 Å) and 5 Zn (1 at 2.59, 2 at 2.63 and 2 at 2.68 Å)", "Zn1": "3 Rh (1 at 2.59 and 2 at 2.68 Å), 6 Ge (2 at 2.74, 2 at 3.00 and 2 at 3.02 Å) and 2 Zn at 2.88 Å", "Zn2": "5 Ge (1 at 2.54, 2 at 2.76 and 2 at 2.90 Å), 2 Rh at 2.63 Å and 2 Zn at 2.88 Å", "Ge1": "7 Zn at 2.54 to 2.90 Å, 1 Ge at 2.56 Å and 1 Rh at 2.57 Å", "Ge2": "3 Rh (2 at 2.47 and 1 at 2.57 Å), 3 Ge (1 at 2.53 and 2 at 2.82 Å) and 4 Zn (2 at 3.00 and 2 at 3.02 Å)"}, "shortest_distances_of_other_pairs_Å": {"Rh–Rh": 3.33}, "lowest_mixture_of_other_formulas": [{"formula": "RhZn3", "space_group": "I4/mmm", "share_of_atoms": 0.533, "formation_energy_eV_per_atom": -0.386, "structure_is_from": "Alexandria"}, {"formula": "Ge", "share_of_atoms": 0.333}, {"formula": "RhGe", "space_group": "Pnma", "share_of_atoms": 0.133, "formation_energy_eV_per_atom": -0.558, "structure_is_from": "the Materials Project"}], "energy_above_that_mixture_meV_per_atom": 158}, "notes_on_the_results": {"notes": ["DFT reaches this structure both by itself and after a learned potential has taken the relaxation's first steps. No distortion of lower symmetry was looked for, except any that an order of spins or orbitals brings, so the crystal may be unstable against one.", "No lower state came from starting with parallel spins."]}, "run_times": {"relaxation_and_ground_state": ["The learned potential PET-MAD, first guess at the structure, which DFT may not use (10 atoms): 18 s on 4 vCPUs (AMD EPYC).", "r²SCAN single point, 3 runs (10 atoms): from 18 s (200 k-points, light settings) to 27 s (80 k-points, spin-polarised) on 4 vCPUs (Intel Xeon), summing to 71 s.", "r²SCAN single point, 3 runs (10 atoms): from 9 s (200 k-points, spin-polarised, light settings) to 27 s (576 k-points) on 16 vCPUs (Intel Xeon), summing to 51 s.", "r²SCAN relaxation, 4 runs (10 atoms): from 6 s (120 k-points, 2 steps) to 58 s (576 k-points, 8 steps) on 16 vCPUs, summing to 90 s.", "r²SCAN single point with band energies (10 atoms, 288 k-points, bands at 390 k-points): 13 s on 16 vCPUs (AMD EPYC).", "Together these used 47 vCPU-minutes."]}}